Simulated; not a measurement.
{"formula": "Tb3Al", "space_group": "Pm-3m", "property": "magnetic moments under pressure", "method": {"name": "r²SCAN, from cells of slightly less and more volume with the shape and atoms relaxed, at 0 K", "program": "our DFT code", "known_error": "In our tests of r²SCAN on three strongly magnetic metals, the net moment's fall with pressure was within 12% of the measured one in two of them, but three times too small in YFe₂, and in 29 crystals whose d ln m/d ln V was 1 or more, another meta-GGA found no magnetic order in half, and typically differed by a factor of two in the rest; none of those tests used our PAW files with 4f in the core."}, "notes": ["The remaining notes are on the crystal's structure and ground state.", "A real form can lie above another if it is made at high pressure or temperature. DFT can also misrank two forms, as r²SCAN puts rutile above anatase, and hcp Co above bcc.", "Tb is calculated as trivalent, with its 4f electrons held in the core, so their moment and levels are left out. Its PAW file is pslibrary's, regenerated with an added f projector that was set by agreement with VASP."], "caution": "The crystal's structure or ground state is in some doubt; see the notes after the results.", "structure": {"cell": {"a": 4.756}, "sites": [["Tb", "3c", 0, 0.5, 0.5], ["Al", "1a", 0, 0, 0]], "relaxed_in": "r²SCAN", "starting_structure": "a calculated one from the Materials Project"}, "values": {"log_moment_slope_with_log_volume": null, "hydrostatic_bulk_modulus_GPa": 51.3}, "ground_state": {"method": "r²SCAN", "program": "our DFT code", "energy_above_hull_meV_per_atom": 29, "magnetic_order_without_4f_moments": "ferromagnetic", "kind_of_order_is_decided_in_this_method": false}, "notes_on_the_results": {"notes": ["With 2% less and more volume (steps of 0.02 in ln V), and the shape and atoms relaxed, in the same magnetic order, the pressure changes by +1.06 and −0.99 GPa, which is a bulk modulus of 51.3 GPa.", "The remaining notes are on the crystal's structure and ground state.", "Another structure of this formula, one built by analogy with a form of Ce₃Al, in space group P6_3/mmc, lies 19 meV per atom below the crystal.", "The magnetic order is undecided, since the lowest states are too close to rank with confidence. DFT often gives a metal weak moments, outside its 4f shells, that the real one lacks, so this one's may not be real.", "Its lanthanide's own metal may have a lower magnetic order or stacking than we have counted, which could raise the energy above the hull slightly."]}, "run_times": {"this_property": ["Our DFT code, r²SCAN relaxation in a fixed cell, 3 runs (4 atoms, 2,048 k-points, spin-polarised, 1 step): 10 to 13 s each on 16 vCPUs (AMD EPYC), summing to 35 s."]}}